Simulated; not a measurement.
{"series": "RhCl(PF3)2* + Al(CH3)2* → Al(CH3)2Cl* + Rh(PF3)2*, on the clean faces of conductors", "what_changes": "the face", "about": "These values are gathered from the members' own records, and the series may have further members that aren't given here. A pair of members is compared in the methods that have both. The methods disagree on it if two put it in opposite orders, each by more than any stated margin, and it's otherwise too close to tell if one is within that margin. Signs are counted likewise. A percentage is null where the mean size is within the margin. Agreement between methods doesn't show that they're right.", "quantities": [{"quantity": "the reaction's energy, in eV", "methods_and_checks": ["Plane-wave PAW DFT. rev-vdW-DF2 made the structures and vibrations, from starts that learned potentials proposed, and r²SCAN+rVV10, optB88-vdW and RPBE are single points on those structures. optB88-vdW is close kin to rev-vdW-DF2, so their agreement shows little, and RPBE has no dispersion, so it binds large fragments too weakly. A star marks what is adsorbed. Each fragment is alone in its cell on a clean face, where a film that grows is crowded and rough. Energies are electronic, with no zero-point energy unless they say so. Against 9 binding energies of H, O and small molecules on Ru, Rh and Ir, derived from measurements, the mean absolute error was 0.33 eV (29% of the mean size) in rev-vdW-DF2, 0.49 (43%) in r²SCAN+rVV10, 0.33 (29%) in optB88-vdW and 0.29 (25%) in RPBE. In rev-vdW-DF2, all of them were too strong. RPBE's error is mostly that of NH₃ and two alkanes, which it binds too weakly or not at all. In rev-vdW-DF2, 7 differences between them of over 0.2 eV (0.61 on average) were 25% off, and 100% had the right sign. So rev-vdW-DF2 missed our pass mark (0.2 eV and 25%, with differences under 50% off and 85% right in sign). Trends between faces are barely tested. No measured case had a halogen, a precursor or a large ligand, or was on Mo or a compound. In all 26 whole reactions that were checked against tabulated enthalpies (of metal halides, carbonyls and RuO₄), all four methods put the way from the gaseous precursor to the film too far uphill, by a mean 1.6 to 1.9 eV a molecule (47% to 57% of the mean size). Their spread doesn't show this error, and how it's shared among the steps is unknown."], "members": [{"member": "Rh(100)", "note": "RhCl(PF3)2* is 0.17 eV higher in rev-vdW-DF2 in the lowest pose found with no bond past the usual limit. Rh(PF3)2* has a ligand that touches its Rh only by another atom than the usual P, which is 3.09 Å away. Rh(PF3)2* has a ligand that touches its Rh only by another atom than the usual P, which is 3.09 Å away.", "rev-vdW-DF2": -0.12, "r²SCAN+rVV10": -0.25, "optB88-vdW": -0.08, "RPBE": 0.14}, {"member": "Rh(111)", "rev-vdW-DF2": 0.22, "r²SCAN+rVV10": 0.26, "optB88-vdW": 0.2, "RPBE": -0.05}, {"member": "Rh(211)", "note": "RhCl(PF3)2* is 0.16 eV higher in rev-vdW-DF2 in the lowest pose found with no bond past the usual limit.", "rev-vdW-DF2": -0.02, "r²SCAN+rVV10": 0.12, "optB88-vdW": -0.2, "RPBE": -0.58}, {"member": "RhAl(110)", "rev-vdW-DF2": -0.94, "r²SCAN+rVV10": -0.9, "optB88-vdW": -1.0, "RPBE": -0.97}], "agreement": {"margin": 0.05, "all methods but RPBE": {"on_each_member's_sign": {"agree": 3, "disagree": 1}, "on_each_pair's_order": {"agree": 5, "disagree": 1}}, "all methods": {"on_each_member's_sign": {"agree": 1, "disagree": 2, "too_close_to_tell": 1}, "on_each_pair's_order": {"agree": 4, "disagree": 2}}, "r²SCAN+rVV10 against rev-vdW-DF2": {"on_each_member's_sign": {"agree": 3, "disagree": 0, "too_close_to_tell": 1}, "on_each_pair's_order": {"agree": 6, "disagree": 0}, "mean_difference": 0.0225, "mean_absolute_difference_as_percent_of_the_mean_size": 26.9, "mean_absolute_difference_in_changes_between_members_as_percent_of_their_mean_size": 22.6}, "optB88-vdW against rev-vdW-DF2": {"on_each_member's_sign": {"agree": 3, "disagree": 0, "too_close_to_tell": 1}, "on_each_pair's_order": {"agree": 5, "disagree": 1}, "mean_difference": -0.055, "mean_absolute_difference_as_percent_of_the_mean_size": 23.1, "mean_absolute_difference_in_changes_between_members_as_percent_of_their_mean_size": 19.6}, "RPBE against rev-vdW-DF2": {"on_each_member's_sign": {"agree": 1, "disagree": 1, "too_close_to_tell": 2}, "on_each_pair's_order": {"agree": 4, "disagree": 2}, "mean_difference": -0.15, "mean_absolute_difference_as_percent_of_the_mean_size": 86.2, "mean_absolute_difference_in_changes_between_members_as_percent_of_their_mean_size": 75.4}}}, {"quantity": "the barrier, as the rise from the reactants to the highest of them, the top and the products, in eV", "methods_and_checks": ["Plane-wave PAW DFT. rev-vdW-DF2 made the structures and vibrations, from starts that learned potentials proposed, and r²SCAN+rVV10, optB88-vdW and RPBE are single points on those structures. optB88-vdW is close kin to rev-vdW-DF2, so their agreement shows little, and RPBE has no dispersion, so it binds large fragments too weakly. A star marks what is adsorbed. Each fragment is alone in its cell on a clean face, where a film that grows is crowded and rough. Energies are electronic, with no zero-point energy unless they say so. Against 15 barriers of small molecules on Ru, Rh, Ir and NiAl, derived from measurements (three are those of functionals that match molecular beams, one of them RPBE), the mean absolute error was 0.41 eV (46% of the mean size) in rev-vdW-DF2, 0.50 (55%) in r²SCAN+rVV10, 0.35 (39%) in optB88-vdW and 0.16 (18%) in RPBE. On average rev-vdW-DF2 put the 7 from the gas 0.56 eV (77%) too low, the 5 splittings on the surface 0.29 eV (31%) too low and the 3 recombinations 0.28 eV (22%) too high. In rev-vdW-DF2, 29 differences between them of over 0.2 eV (0.87 on average) were 58% off, and 86% had the right sign. So rev-vdW-DF2 missed our pass mark (0.2 eV and 25%, with differences under 50% off and 85% right in sign). RPBE met it. Trends between faces are barely tested. No measured case had a halogen, a precursor or a large ligand, or was on Mo or a silicide. In all 26 whole reactions that were checked against tabulated enthalpies (of metal halides, carbonyls and RuO₄), all four methods put the way from the gaseous precursor to the film too far uphill, by a mean 1.6 to 1.9 eV a molecule (47% to 57% of the mean size). Their spread doesn't show this error, and how it's shared among the steps is unknown."], "members": [{"member": "Rh(100)", "note": "RhCl(PF3)2* is 0.17 eV higher in rev-vdW-DF2 in the lowest pose found with no bond past the usual limit. Rh(PF3)2* has a ligand that touches its Rh only by another atom than the usual P, which is 3.09 Å away. Rh(PF3)2* has a ligand that touches its Rh only by another atom than the usual P, which is 3.09 Å away.", "rev-vdW-DF2": 0.25, "r²SCAN+rVV10": 0.41, "optB88-vdW": 0.21, "RPBE": 0.17}, {"member": "Rh(211)", "note": "On the lowest proposed path DFT couldn't converge this step's saddle, so the barrier is only an estimate, which may be too high or too low. RhCl(PF3)2* is 0.16 eV higher in rev-vdW-DF2 in the lowest pose found with no bond past the usual limit. ", "r²SCAN+rVV10": 1.03, "optB88-vdW": 0.71, "RPBE": 0.72}, {"member": "RhAl(110)", "note": "On the lowest proposed path DFT couldn't converge this step's saddle, so the barrier is only an estimate, which may be too high or too low.", "rev-vdW-DF2": 0.0, "r²SCAN+rVV10": 0.0, "optB88-vdW": 0.0, "RPBE": 0.0}]}]}